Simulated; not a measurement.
{"fragment": "Si", "formula": "Si", "covered_by": "F*, 12 in the cell, or 11.8 a nm²", "face": "Ru(0001)", "about": "Part of a network of reactions for the thermal atomic layer deposition of Ru on itself. The slab was cut from the crystal at rev-vdW-DF2's lattice (a = 2.711, c = 4.276 Å), and is 6.4 Å thick, with its lowest 50% of atoms held. In rev-vdW-DF2's tests of this slab with Cl, CO and an adatom, a finer k-mesh than the energies' moved an energy of adsorption by up to 0.01 eV (0.5%), a wider cell (where the site was the same) by 0.01 eV (0.6%), and more held layers by 0.07 eV (3.3%), where the percentages are of those energies' mean size.", "method": "Plane-wave PAW DFT in our DFT code. rev-vdW-DF2 made the structures and vibrations, from starts that learned potentials proposed, and r²SCAN+rVV10, optB88-vdW and RPBE are single points on those structures. optB88-vdW is close kin to rev-vdW-DF2, so their agreement shows little. RPBE has no dispersion, so it binds large fragments too weakly, to the slab and to each other. A star marks what is adsorbed. Energies are electronic, with no zero-point energy unless they say so. PET-MAD ran with D3 dispersion. The slab is Ru64, with its lowest 32 atoms held, in a cell of 1.02 nm² by 22.5 Å, with a dipole correction. Its k-mesh is 2×2 shifted for structures and 3×3 shifted for energies, which are extrapolated from a Gaussian smearing of 0.2 eV. Each energy had a search for lower electronic states. rev-vdW-DF2's also tested for a magnet, and the other methods have spin only where it found one. In a bond or a structure the slab's atoms are marked (s) and the layer's (l), and z is from the slab's highest atom under the layer alone. Atoms count as bonded within 1.22 times the sum of their covalent radii plus 0.1 Å, and hollows of different stacking aren't told apart. Wavenumbers are with the slab held still, so by the reduced mass the stretch of a bond to one of its atoms is too low, by up to about half where that atom is much the lighter. The layer is held still too, so the stretch of a heavy atom's bond to one of its light atoms can be several times too low. The layer's copies are spectators, and whatever the equation names is added to them. Every structure has that same count, which stay whole on the slab but are arranged anew, and its energy is taken against the layer alone, as its own search arranged it, which needn't be the lowest way. What is added can squeeze the spectators into the rest of a small cell, which can cost more than on a wide face at this coverage. Only a metal atom that is added, bare or in a complex, may bond to spectators, and not if one of its ligands is their like. Any other bond to one counts as another species, and so as another step. Whether such a layer would form, or last at a process's temperature, isn't tested here.", "the_layer_alone_in_rev-vdW-DF2": {"copies_by_their_bonds": {"F to 3 Ru": 8, "F to 1 Ru": 4}}, "known_errors": ["Against 9 binding energies of H, O and small molecules on Ru, Rh and Ir, derived from measurements, the mean absolute error was 0.33 eV (29% of the mean size) in rev-vdW-DF2, 0.49 (43%) in r²SCAN+rVV10, 0.33 (29%) in optB88-vdW and 0.29 (25%) in RPBE. In rev-vdW-DF2, all of them were too strong. RPBE's error is mostly that of NH₃ and two alkanes, which it binds too weakly or not at all. In rev-vdW-DF2, 7 differences between them of over 0.2 eV (0.61 on average) were 25% off, and 100% had the right sign. So rev-vdW-DF2 missed our pass mark (0.2 eV and 25%, with differences under 50% off and 85% right in sign). Trends between faces are barely tested. No measured case had a halogen, a precursor or a large ligand, or was on Mo or a compound.", "No measured case had B, Si, P, a bare cluster or a C–C scission, and the error in an energy of formation grows with each atom.", "That check is of clean faces. Among spectators only two values were checked, water's binding among O on Ru and CO's barrier to burning among O on Rh (with 0.44 of a layer, against the measured 0.5), and the mean absolute error was 0.18 eV (20% of the mean size) in rev-vdW-DF2, 0.33 (37%) in r²SCAN+rVV10, 0.18 (21%) in optB88-vdW and 0.27 (30%) in RPBE. These are too few for a pass.", "A lower arrangement may exist. A fragment that is no step's reactant has seldom had such a start.", "Of 161 random states and tops on covered faces, a search twice as long from another seed found one lower by over 0.1 eV for 29 (18%), by 1.12 eV at most, and only a higher one for 25. It found one for 1 of the 2 that had none.", "In 14 random cases with no spin in the narrower cells, VASP's r²SCAN+rVV10 gave the saddles' heights over their two ends within 0.008 eV of this program's on average (1.0% of their mean size), and 0.04 eV at worst."], "search": "The learned potential PET-MAD relaxed 72 starts, and then 32 changes to the lowest. Some were set aside, as a spectator rose out of contact with the slab (28 starts); it bonded to a spectator (16 starts). Another learned potential relaxed the lowest again. DFT relaxed 4 of the proposed structures.", "reaction": "SiH4(g) → Si* + 2 H2(g)", "its_energy_eV": {"covered": {"rev-vdW-DF2": -0.27, "r²SCAN+rVV10": 0.15, "optB88-vdW": -0.16, "RPBE": 0.23, "range": "0.50 eV, 247% of their mean size (0.42 eV without RPBE)", "signs": "differ"}, "clean": {"rev-vdW-DF2": -1.25, "r²SCAN+rVV10": -1.3, "optB88-vdW": -1.13, "RPBE": -0.85}}, "rise_from_the_clean_face_eV": {"rev-vdW-DF2": 0.99, "r²SCAN+rVV10": 1.45, "optB88-vdW": 0.97, "RPBE": 1.08, "range": "0.48 eV, 43% of their mean size (0.48 eV without RPBE)", "signs": "agree"}, "in_rev-vdW-DF2": {"bonded": "Si to 3 Ru", "bonded_on_the_clean_face": "Si to 3 Ru", "bonds_to_the_slab_Å": {"Si1–Ru(s)": [2.43, 2.44, 2.44]}, "bader_charge_e": 0.83, "work_function_eV": {"the_layer_alone": 7.5, "with_it": 7.49}, "wavenumbers_cm-1": "178 180 278", "to_the_nearest_spectators_Å": ["Si1–F(l) 2.99", "Si1–F(l) 3.00", "Si1–F(l) 3.00"], "structure_Å": "Si1 0.00 0.00 1.79; Ru(s) -1.42 -0.82 -0.02; Ru(s) 1.42 -0.82 -0.01; Ru(s) 0.00 1.64 -0.02; F(l) 2.58 -1.49 1.62; F(l) -2.62 -1.45 1.62; F(l) -0.05 3.00 1.62"}, "run_times": ["a search for a fragment's layers with the learned potential PET-MAD (88 atoms): 1,569 s on 16 vCPUs (AMD EPYC).", "anneals by molecular dynamics, and relaxations with a learned potential, and not DFT (76 atoms): 120 s on one shared H100.", "relaxations with a learned potential, and not DFT, 2 runs (76 to 77 atoms): 2 to 3 s each on one shared H100.", "rev-vdW-DF2 relaxation of a slab in our DFT code, 8 runs (76 to 77 atoms): 44 to 220 s each on 16 vCPUs (AMD EPYC, Intel Xeon).", "rev-vdW-DF2 single point on a slab in our DFT code, with a search for lower electronic states, 3 runs (76 to 77 atoms): 32 to 982 s each on 16 vCPUs (AMD EPYC, Intel Xeon).", "a search for a fragment's poses with the learned potential PET-MAD (65 atoms): 25 s on 16 vCPUs (AMD EPYC).", "a search for a fragment's poses among spectators with the learned potential PET-MAD (77 atoms): 274 s on 16 vCPUs (AMD EPYC).", "r²SCAN+rVV10 single point on a slab in our DFT code, with a search for lower electronic states, 2 runs (76 to 77 atoms): 122 to 171 s each on 16 vCPUs (AMD EPYC).", "optB88-vdW single point on a slab in our DFT code, with a search for lower electronic states, 2 runs (76 to 77 atoms): 39 to 95 s each on 16 vCPUs (AMD EPYC, Intel Xeon).", "RPBE single point on a slab in our DFT code, with a search for lower electronic states, 2 runs (76 to 77 atoms): 35 to 207 s each on 16 vCPUs (AMD EPYC, Intel Xeon).", "rev-vdW-DF2 force constants of an adsorbate by finite differences in our DFT code (77 atoms): 80 s on 16 vCPUs (AMD EPYC)."]}